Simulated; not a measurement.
{"formula": "SrCN2", "space_group": "R-3m", "property": "point defect", "of": {"defect": "Li on Sr's site"}, "method": {"name": "r²SCAN supercell at one k-point, searched from several starting structures in PBEsol, corrected for its size, and set against HSE06's band edges", "program": "VASP 6.6.1, with our DFT code for the band edges and the permittivity, and pydefect 0.10.1 for the correction", "known_error": "Twenty-four acceptors' levels were 0.26 eV from measured ones on average, and mostly too deep, and localised holes were up to 0.8 eV too deep; formation energies were 0.5 eV off for Schottky and Frenkel pairs, nearly all in halides, and a like calculation of neutral oxygen vacancies was 0.8 eV off."}, "notes": ["Charges from +1 to −1 were calculated, in a supercell of 48 atoms whose images lie 9.7 Å apart. There, at one mean-value k-point, away from Γ, VASP relaxed five defect structures with PBEsol, and then, with r²SCAN, the best at each charge that the defect held. A relaxation stops, often at its first step in the second functional, once it is predicted to gain under 4 meV more in the first or 8 meV in the second, and that gain is counted. One that runs out of steps may have up to 50 meV left. The size correction (after Kumagai and Oba) uses a static permittivity of 6.2 to 9.5 by axis.", "Places off the site weren't searched at a charge of −1, and so small an ion may lie lower at one. Only the nearest neighbours are listed, so longer bonds may be left out. HSE06 often makes so wide a gap too narrow, by a few tenths of an eV or, in the widest, by over 2 eV, so levels may lie further from one edge or both than is given, and one just inside the true gap may be missed. The edges' error also passes into the formation energies of charged states, and of those with a shallow or localised carrier.", "The remaining notes are on the crystal's structure and ground state.", "The gap in r²SCAN is typically 20 to 30% too narrow, by our tests."], "caution": "Some of these results are doubtful; see the notes after them.", "structure": {"cell": {"a": 3.973, "c": 15.095}, "sites": [["Sr", "3a", 0, 0, 0], ["C", "3b", 0, 0, 0.5], ["N", "6c", 0, 0, 0.4185]], "relaxed_in": "r²SCAN", "starting_structure": "a measured one from the Crystallography Open Database"}, "values": {"host_band_gap_eV": 4.38, "stable_charges": [0, -1], "further_charges_may_be_stable": true, "transition_levels": [{"charges": "0/-1", "above_valence_band_eV": 1.28, "below_conduction_band_eV": 3.1, "kind": "hole localised at the defect"}], "formation_energy_with_fermi_level_at_valence_band_top_eV": {"0": 2.93, "-1": 4.21}, "formation_energy_with_fermi_level_in_mid_gap_eV": 2.02, "growth_for_these_energies": {"favours_the_defect": "most", "chemical_potentials_from_elements_at_0_K_eV": {"Li": -0.88, "Sr": -1.87}, "in_equilibrium_with": ["elemental C", "N₂ gas at 1000 K and 1 bar", "solid Li₂CN₂ from the Materials Project"]}, "unpaired_electrons": {"0": 1, "-1": 0}, "capture_of_a_carrier": {"charge_before": 0, "captures": "electron", "zero_phonon_line_eV": 3.1, "relaxation_energy_eV": 0.82, "mean_phonon_energy_meV": 54, "huang_rhys_factor": 15.4, "classical_barrier_to_nonradiative_capture_eV": 1.58, "emission_peak_if_radiative_eV": 2.28, "emission_width_at_300_K_eV": 0.56}}, "ground_state": {"method": "r²SCAN", "program": "our DFT code", "energy_above_hull_meV_per_atom": 0, "magnetic_order": "none"}, "notes_on_the_results": {"notes": ["Aligned by the mean electrostatic potential, HSE06's valence-band top lies 0.50 eV below r²SCAN's, and its conduction-band bottom 0.33 eV above r²SCAN's, whose gap is 3.55 eV with the supercell's settings. Unless it is said below, a deep level stays put while those edges move, so its depth changes by that edge's shift.", "At the level (0/−1) the hole is localised on and around one N (one with 1 C and 2 Sr neighbours). Its energy is taken from the orbital that it empties, in the distorted cell with that orbital filled, since r²SCAN would spread it out, and moves with the valence-band top from r²SCAN to HSE06. It isn't known whether the defect can turn positive, since no starting structure put a second hole into the first one's distortion.", "At a charge of −1, it has 3 N at 2.07 to 2.11 Å, where Sr had 6 N at 2.63 Å (of which 3 N are now 3.53 to 3.63 Å away), and lies 0.9 Å off the site. At a charge of 0 the defect has the localised hole. 47% of its orbital is on one N, with 42% on another N nearby. The first N's bond to C, of 1.22 Å, hardly changes, and its 2 bonds to Sr, of 2.53 Å, lengthen by 0.13 Å.", "At a charge of 0 the defect can capture an electron from the conduction-band bottom, which frees 3.10 eV. The atoms then move, by 3.7 amu^½ Å in mass-weighted distance, and give 0.82 eV to phonons, so the emission peaks at 2.28 eV. Of that relaxation, 0.36 eV is the correction for the cell's size, mostly for the ions' polarisation beyond it. The motion and its forces are only those within the cell. By the forces that set off that motion, the phonons' mean energy is 54 meV, and so the Huang–Rhys factor is 15. That makes the band 0.49 eV wide at half its height in the cold, and 0.56 eV at 300 K. The two states' parabolas cross 1.6 eV up, which is the classical barrier to capture without light. Any error in HSE06's gap passes into these energies. Stiff modes rule the phonons' mean energy, so the Huang–Rhys factor is a lower bound. In our tests in GaN, this method's emission peaks were 0.15 to 0.9 eV too low.", "By this method a hole also traps itself in the perfect crystal, by 0.33 eV, so no more than the rest of its depth binds it to the defect.", "N₂ is taken as no richer than at 1000 K and 1 bar, and all else is at 0 K. With the Fermi level less than 0.17 eV below the conduction-band bottom its energy is below zero, so it would form until it had pushed the Fermi level back.", "Another form of this crystal is 1 meV per atom lower, so this one may be unstable to a distortion that this supercell can't hold."]}, "run_times": {"this_property": ["Our DFT code, r²SCAN single point (4 atoms, 196 k-points): 4 s on 4 vCPUs (AMD EPYC).", "Our DFT code, HSE06 single point with band energies (4 atoms, 108 k-points, bands at 2 k-points): 7 s on 16 vCPUs (AMD EPYC).", "Our DFT code, r²SCAN single point with band energies (4 atoms, 320 k-points, bands at 4 k-points): 6 s on 4 vCPUs (AMD EPYC).", "Our DFT code, r²SCAN DFPT Γ-point phonons, permittivity and Born charges with their ground state (4 atoms, 196 k-points, further k-points of its own for the field's response): 16 s on 4 vCPUs (AMD EPYC).", "pydefect, finite-size charge corrections, 12 runs: 2 to 5 s each on 4 vCPUs (AMD EPYC), summing to 39 s.", "Its runs, timed or not, include those on the perfect crystal, and any on an element, but not those behind its hull of competing phases."]}}